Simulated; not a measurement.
{"formula": "Sr3HfRuO7", "space_group": "I4mm", "property": "Bader charges", "method": {"name": "r²SCAN, with Bader's analysis of the density", "program": "our DFT code", "known_error": "In our tests on over 100 crystals, our DFT code's and VASP's mean charges of an element differed by 0.01 e in the median, and by about 0.3 e at most, in perchlorates, where our DFT code's match a calculation with all the electrons."}, "notes": ["Sites are numbered by element in the order of the structure's list, and are given only where an element's atoms differ by 0.05 e or more.", "A Bader charge is not an oxidation state: in a salt it's usually smaller, and in an alloy it also counts how the atoms share the space.", "Our own script averages the atoms' charges, and gives any maximum of the density on a bond between two like atoms of a non-metal or metalloid to those atoms.", "Electrons between the atoms, as in an electride, count as an atom's unless the density has a maximum there.", "The values leave out spin–orbit coupling.", "The remaining notes are on the crystal's structure and ground state.", "Without a U, r²SCAN can turn an insulating oxide or halide with moments into a metal.", "The magnetic orders were compared without spin–orbit coupling, which is strong on Ru, and can change which is lowest.", "r²SCAN can give a metal moments that are too large, or that the real one lacks, and can choose the wrong order."], "caution": "The crystal's structure or ground state is in some doubt; see the notes after the results.", "values": {"mean_charges_e": {"Sr": 1.62, "Hf": 2.66, "Ru": 1.82, "O": -1.33}, "charges_of_unlike_sites_e": {"O1": -1.3, "O2": -1.31, "O3": -1.48, "O4": -1.19, "O5": -1.43}, "mean_basin_volumes_Å3": {"Sr": 16.8, "Hf": 9.3, "Ru": 10.5, "O": 13.9}}, "structure": {"cell": {"a": 4.024, "c": 20.653}, "sites": [["Sr", "2a", 0, 0, 0], ["Sr", "2a", 0, 0, 0.1782], ["Sr", "2a", 0, 0, 0.3708], ["Hf", "2a", 0, 0, 0.7814], ["Ru", "2a", 0, 0, 0.5836], ["O", "2a", 0, 0, 0.4873], ["O", "2a", 0, 0, 0.6801], ["O", "2a", 0, 0, 0.8821], ["O", "4b", 0, 0.5, 0.0855], ["O", "4b", 0, 0.5, 0.28]], "relaxed_in": "r²SCAN", "starting_structure": "a calculated one, made by putting other elements into a structure from the Materials Project or the Crystallography Open Database and relaxing it with the learned potential PET-OMat"}, "ground_state": {"method": "r²SCAN", "program": "our DFT code", "energy_above_hull_meV_per_atom": 44, "magnetic_order": "ferromagnetic", "kind_of_order_is_decided_in_this_method": false}, "notes_on_the_results": {"notes": ["The remaining notes are on the crystal's structure and ground state.", "The magnetic order is undecided, since the lowest states are too close to rank with confidence."]}, "run_times": {"this_property": ["Our DFT code, r²SCAN single point with Bader charges (12 atoms, 560 k-points, spin-polarised): 2.1 min on 16 vCPUs (AMD EPYC)."]}}